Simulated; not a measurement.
{"material": "monolayer WSSe (Se side down) on Cu(110)", "family": "contacts to monolayer semiconductors", "design": {"channel": "Se-down-WSSe", "contact": "Cu", "face": "(110)"}, "system": "monolayer WSSe (Se side down) on Cu(110)", "channel": "WSSe (Se side down)", "contact": "Cu", "contact_structure": "fcc", "contact_face": "(110)", "method": "One unstrained sheet on a slab of the contact, relaxed in r²SCAN+rVV10 by our DFT code, with 0.1 eV of Gaussian smearing, from a structure that the learned potential PET-MAD had chosen and relaxed. The Fermi level and the electrostatic potential are from r²SCAN+rVV10 single points in our DFT code. The work of separation is from r²SCAN+rVV10 single points on the whole and its two parts, in our DFT code. The free sheet's HSE06 band edges, from our DFT code, with corrections for spin–orbit coupling and the k-mesh from r²SCAN+rVV10 in VASP 6.6.1 (our patched build), are placed by the electrostatic potential at the sheet's innermost atoms. The values are the cells' weighted mean. The sheet can shift the work function even of this contact's underside, so that is taken from a single point on each bare slab, with the contact's atoms left in place, in r²SCAN+rVV10 in our DFT code. The change in the vacuum level is counted from that bare underside too, so it includes any change that the sheet makes by moving the contact's top atoms.", "check_against_measurements": {"summary": "Against published spectra of 18 monolayers on clean conductors (such as those of Bruix et al.), hole barriers were 0.20 eV off (root mean square, and 0.64 at worst), and the change from one channel to another 0.13 eV off, while three monolayer transistors' electron barriers (Xing et al. and Liu et al.) were 0.16 to 0.63 eV under the calculated ones. The change from one contact to another is much less sure: in those spectra it was 0.23 eV off, no better than predicting no change (0.20), and in devices, mostly of thicker flakes that were calculated as one sheet, it was 0.34 eV off against 0.42, a gain that rests on one laboratory's series, with only 5 of 14 large calculated changes measured at half their size or more. One more measured contact gave no result, as its relaxation didn't settle. A later comparison, with one spectrum each of MoSSe, WSSe, PtTe₂, phosphorene, arsenene and PbI₂ (such as that of Sakano et al.), was worse: their hole barriers were 0.38 eV off (0.73 for phosphorene), and a change of channel 0.41 eV, against 0.73 for predicting none. Beyond those, only the dichalcogenides of Mo and W, PtSe₂, InSe and GaSe were compared. The other properties, the metallic compounds and most of the other contacts weren't.", "properties": {"electron barrier": {"bar": "missed, with an error of 0.23 eV in a change of contact in spectra, against 0.20 for predicting no change, though it met the bar in devices and, over all the spectra, for a change of channel", "least_change_taken_as_resolved": "0.45 eV"}, "hole barrier": {"bar": "missed, with an error of 0.23 eV in a change of contact in spectra, against 0.20 for predicting no change, though it met the bar in devices and, over all the spectra, for a change of channel", "least_change_taken_as_resolved": "0.45 eV"}}, "failed": {"a barrier's change between two contacts, against spectra": "an error in a change of 0.23 eV, against a bar of 0.40 and 0.20 for predicting no change, though it beat that against devices"}}, "limits": "This is an ideal, clean and static contact to an undoped sheet, unlike a metal that is evaporated straight onto one. The free sheet's edges are moved rigidly, which leaves out the contact's screening of the gap and the mixing of their states. Barriers read from transistors can be far lower. Only pure Fe, Co and Ni have spin, and no charge density wave is looked for, though a contact's free top layer can relax into one. A thin slab's work function and the change in its vacuum level swing with its thickness, and the sheet can settle differently on each slab. Here the two slabs' changes are 0.25 eV apart (5.6% of the work function).", "notes": ["its edges are moved with the potential at its middle, so once carriers enter a band that lies on one side, the barriers can be off by about 0.3 eV"], "caution": "Some of these results are doubtful; see the notes after them.", "definitions": "The electron barrier is the sheet's conduction edge less the Fermi level, and the hole barrier the Fermi level less its valence edge. The spacing is between the two facing planes of atoms. The work of separation parts the two without letting either relax.", "free_sheet": {"structure": "Janus 2H", "lattice_A": [3.233, 3.233], "ionisation_energy_eV": 5.216, "electron_affinity_eV": 3.286}, "values": {"electron_barrier_eV": 0.765, "hole_barrier_eV": 1.165, "work_function_of_slab_underside_eV": 4.481, "vacuum_level_change_on_adding_sheet_eV": 0.294, "rigid_work_of_separation_J_per_m2": 0.863, "spacing_between_outer_planes_A": 2.363}, "cells": [{"contact_thickness": "7 planes", "contact_strains": [0.0325, -0.0222], "area_A2": 72.42, "weight": 0.5, "values": {"electron_barrier_eV": 0.843, "hole_barrier_eV": 1.087, "work_function_of_slab_underside_eV": 4.44, "vacuum_level_change_on_adding_sheet_eV": 0.419, "rigid_work_of_separation_J_per_m2": 0.845, "spacing_between_outer_planes_A": 2.383}, "largest_force_eV_per_A": 0.006, "structure_from_learned_potential": {"cell_A": [[-1.616, 8.4, 0.0], [-8.082, -2.8, 0.0], [0.0, 0.0, 27.008]], "symbols": ["W", "S", "Se", "W", "S", "Se", "W", "S", "Se", "W", "S", "Se", "W", "S", "Se", "W", "S", "Se", "W", "S", "Se", "W", "S", "Se", "Cu", "Cu", "Cu", "Cu", "Cu", "Cu", "Cu", "Cu", "Cu", "Cu", "Cu", "Cu", "Cu", "Cu", "Cu", "Cu", "Cu", "Cu", "Cu", "Cu", "Cu", "Cu", "Cu", "Cu", "Cu", "Cu", "Cu", "Cu", "Cu", "Cu", "Cu", "Cu", "Cu", "Cu", "Cu", "Cu", "Cu", "Cu", "Cu", "Cu", "Cu", "Cu", "Cu", "Cu", "Cu", "Cu", "Cu", "Cu", "Cu", "Cu", "Cu", "Cu", "Cu", "Cu", "Cu", "Cu"], "positions_A": [[-14.901, 1.962, 18.462], [-14.903, 3.83, 19.998], [-14.879, 3.827, 16.766], [-16.512, 4.759, 18.449], [-16.521, 6.625, 19.978], [-16.534, 6.638, 16.738], [-11.676, 1.959, 18.461], [-11.663, 3.82, 20.008], [-11.644, 3.813, 16.771], [-13.275, 4.749, 18.469], [-13.29, 6.628, 19.989], [-13.284, 6.615, 16.783], [-14.912, 7.565, 18.445], [-14.906, 9.42, 19.995], [-14.911, 9.439, 16.758], [-8.442, 1.957, 18.445], [-8.43, 3.815, 19.996], [-8.44, 3.828, 16.767], [-10.045, 4.754, 18.472], [-10.042, 6.629, 19.994], [-10.04, 6.613, 16.756], [-11.663, 7.549, 18.456], [-11.669, 9.418, 19.988], [-11.69, 9.412, 16.762], [-4.067, -1.45, 14.416], [-7.491, -0.335, 14.387], [-0.03, 0.061, 14.404], [-3.441, 1.041, 14.403], [-6.853, 2.055, 14.397], [-2.803, 3.525, 14.415], [-6.215, 4.472, 14.412], [-2.254, 6.017, 14.427], [-4.236, 5.248, 13.206], [-6.064, -2.122, 13.212], [-8.286, 3.856, 13.229], [-2.04, -0.69, 13.211], [-5.445, 0.324, 13.201], [-1.431, 1.77, 13.194], [-4.826, 2.782, 13.202], [-0.816, 4.228, 13.204], [-2.829, 3.5, 11.955], [-6.264, 4.55, 11.955], [-6.87, 2.1, 11.955], [-2.223, 5.95, 11.955], [-5.658, 7.0, 11.955], [-1.616, 8.4, 11.955], [-3.435, 1.05, 11.955], [-7.476, -0.35, 11.955], [-1.414, 1.75, 10.678], [-4.85, 2.8, 10.678], [-5.456, 0.35, 10.678], [-0.808, 4.2, 10.678], [-4.243, 5.25, 10.678], [-8.284, 3.85, 10.678], [-3.637, 7.7, 10.678], [-7.678, 6.3, 10.678], [0.0, 0.0, 9.448], [-3.435, 1.05, 9.448], [-4.041, -1.4, 9.448], [-7.476, -0.35, 9.448], [-2.829, 3.5, 9.448], [-6.87, 2.1, 9.448], [-2.223, 5.95, 9.448], [-6.264, 4.55, 9.448], [-8.284, 3.85, 8.131], [-2.021, -0.7, 8.131], [-4.243, 5.25, 8.131], [-6.062, -2.1, 8.131], [-1.414, 1.75, 8.131], [-5.456, 0.35, 8.131], [-0.808, 4.2, 8.131], [-4.85, 2.8, 8.131], [-6.87, 2.1, 7.0], [-2.223, 5.95, 7.0], [-2.829, 3.5, 7.0], [-6.264, 4.55, 7.0], [0.0, 0.0, 7.0], [-4.041, -1.4, 7.0], [-7.476, -0.35, 7.0], [-3.435, 1.05, 7.0]]}, "structure_after_dft": {"cell_A": [[-1.616, 8.4, 0.0], [-8.082, -2.8, 0.0], [0.0, 0.0, 27.008]], "symbols": ["W", "S", "Se", "W", "S", "Se", "W", "S", "Se", "W", "S", "Se", "W", "S", "Se", "W", "S", "Se", "W", "S", "Se", "W", "S", "Se", "Cu", "Cu", "Cu", "Cu", "Cu", "Cu", "Cu", "Cu", "Cu", "Cu", "Cu", "Cu", "Cu", "Cu", "Cu", "Cu", "Cu", "Cu", "Cu", "Cu", "Cu", "Cu", "Cu", "Cu", "Cu", "Cu", "Cu", "Cu", "Cu", "Cu", "Cu", "Cu", "Cu", "Cu", "Cu", "Cu", "Cu", "Cu", "Cu", "Cu", "Cu", "Cu", "Cu", "Cu", "Cu", "Cu", "Cu", "Cu", "Cu", "Cu", "Cu", "Cu", "Cu", "Cu", "Cu", "Cu"], "positions_A": [[-14.894, 1.964, 18.504], [-14.892, 3.836, 20.028], [-14.86, 3.833, 16.784], [-16.496, 4.764, 18.482], [-16.509, 6.63, 20.007], [-16.517, 6.649, 16.753], [-11.665, 1.963, 18.508], [-11.653, 3.823, 20.048], [-11.632, 3.815, 16.795], [-13.259, 4.753, 18.51], [-13.276, 6.636, 20.02], [-13.265, 6.624, 16.803], [-14.897, 7.574, 18.487], [-14.899, 9.425, 20.031], [-14.906, 9.446, 16.779], [-8.432, 1.964, 18.487], [-8.418, 3.816, 20.039], [-8.437, 3.831, 16.787], [-10.033, 4.75, 18.519], [-10.024, 6.635, 20.023], [-10.028, 6.606, 16.778], [-11.648, 7.559, 18.497], [-11.656, 9.424, 20.023], [-11.685, 9.418, 16.78], [-4.075, -1.454, 14.409], [-7.499, -0.326, 14.371], [-0.04, 0.072, 14.398], [-3.441, 1.042, 14.407], [-6.844, 2.056, 14.391], [-2.795, 3.53, 14.414], [-6.198, 4.469, 14.406], [-2.253, 6.015, 14.402], [-4.236, 5.248, 13.192], [-6.068, -2.123, 13.209], [-8.28, 3.858, 13.244], [-2.046, -0.687, 13.208], [-5.445, 0.322, 13.196], [-1.435, 1.776, 13.186], [-4.819, 2.778, 13.198], [-0.813, 4.232, 13.194], [-2.829, 3.5, 11.943], [-6.264, 4.55, 11.943], [-6.87, 2.1, 11.943], [-2.223, 5.95, 11.943], [-5.658, 7.0, 11.943], [-1.616, 8.4, 11.943], [-3.435, 1.05, 11.943], [-7.476, -0.35, 11.943], [-1.414, 1.75, 10.669], [-4.85, 2.8, 10.669], [-5.456, 0.35, 10.669], [-0.808, 4.2, 10.669], [-4.243, 5.25, 10.669], [-8.284, 3.85, 10.669], [-3.637, 7.7, 10.669], [-7.678, 6.3, 10.669], [0.0, 0.0, 9.438], [-3.435, 1.05, 9.438], [-4.041, -1.4, 9.438], [-7.476, -0.35, 9.438], [-2.829, 3.5, 9.438], [-6.87, 2.1, 9.438], [-2.223, 5.95, 9.438], [-6.264, 4.55, 9.438], [-8.284, 3.85, 8.123], [-2.021, -0.7, 8.123], [-4.243, 5.25, 8.123], [-6.062, -2.1, 8.123], [-1.414, 1.75, 8.123], [-5.456, 0.35, 8.123], [-0.808, 4.2, 8.123], [-4.85, 2.8, 8.123], [-6.87, 2.1, 6.989], [-2.223, 5.95, 6.989], [-2.829, 3.5, 6.989], [-6.264, 4.55, 6.989], [0.0, 0.0, 6.989], [-4.041, -1.4, 6.989], [-7.476, -0.35, 6.989], [-3.435, 1.05, 6.989]]}}, {"contact_thickness": "8 planes", "contact_strains": [0.0325, -0.0222], "area_A2": 72.42, "weight": 0.5, "values": {"electron_barrier_eV": 0.687, "hole_barrier_eV": 1.243, "work_function_of_slab_underside_eV": 4.522, "vacuum_level_change_on_adding_sheet_eV": 0.169, "rigid_work_of_separation_J_per_m2": 0.881, "spacing_between_outer_planes_A": 2.343}, "largest_force_eV_per_A": 0.007, "structure_from_learned_potential": {"cell_A": [[-1.616, 8.4, 0.0], [-8.082, -2.8, 0.0], [0.0, 0.0, 28.284]], "symbols": ["W", "S", "Se", "W", "S", "Se", "W", "S", "Se", "W", "S", "Se", "W", "S", "Se", "W", "S", "Se", "W", "S", "Se", "W", "S", "Se", "Cu", "Cu", "Cu", "Cu", "Cu", "Cu", "Cu", "Cu", "Cu", "Cu", "Cu", "Cu", "Cu", "Cu", "Cu", "Cu", "Cu", "Cu", "Cu", "Cu", "Cu", "Cu", "Cu", "Cu", "Cu", "Cu", "Cu", "Cu", "Cu", "Cu", "Cu", "Cu", "Cu", "Cu", "Cu", "Cu", "Cu", "Cu", "Cu", "Cu", "Cu", "Cu", "Cu", "Cu", "Cu", "Cu", "Cu", "Cu", "Cu", "Cu", "Cu", "Cu", "Cu", "Cu", "Cu", "Cu", "Cu", "Cu", "Cu", "Cu", "Cu", "Cu", "Cu", "Cu"], "positions_A": [[-14.899, 1.964, 19.739], [-14.902, 3.831, 21.274], [-14.878, 3.829, 18.041], [-16.51, 4.76, 19.725], [-16.519, 6.627, 21.254], [-16.532, 6.639, 18.014], [-11.674, 1.961, 19.737], [-11.662, 3.821, 21.284], [-11.643, 3.815, 18.047], [-13.274, 4.751, 19.745], [-13.288, 6.63, 21.265], [-13.283, 6.616, 18.059], [-14.91, 7.567, 19.721], [-14.904, 9.421, 21.271], [-14.909, 9.44, 18.034], [-8.441, 1.958, 19.722], [-8.429, 3.817, 21.273], [-8.438, 3.83, 18.043], [-10.044, 4.756, 19.748], [-10.04, 6.63, 21.27], [-10.039, 6.615, 18.032], [-11.662, 7.551, 19.732], [-11.668, 9.42, 21.264], [-11.688, 9.414, 18.038], [-4.065, -1.451, 15.689], [-7.492, -0.334, 15.66], [-0.03, 0.062, 15.677], [-3.44, 1.041, 15.677], [-6.852, 2.054, 15.67], [-2.804, 3.526, 15.689], [-6.214, 4.471, 15.685], [-2.255, 6.018, 15.7], [-4.236, 5.247, 14.475], [-6.064, -2.122, 14.483], [-8.286, 3.856, 14.498], [-2.04, -0.689, 14.48], [-5.445, 0.324, 14.471], [-1.432, 1.77, 14.464], [-4.826, 2.781, 14.472], [-0.816, 4.228, 14.475], [-2.829, 3.5, 13.225], [-6.264, 4.55, 13.225], [-6.87, 2.1, 13.225], [-2.223, 5.95, 13.225], [-5.658, 7.0, 13.225], [-1.616, 8.4, 13.225], [-3.435, 1.05, 13.225], [-7.476, -0.35, 13.225], [-1.414, 1.75, 11.95], [-4.85, 2.8, 11.95], [-5.456, 0.35, 11.95], [-0.808, 4.2, 11.95], [-4.243, 5.25, 11.95], [-8.284, 3.85, 11.95], [-3.637, 7.7, 11.95], [-7.678, 6.3, 11.95], [0.0, 0.0, 10.7], [-3.435, 1.05, 10.7], [-4.041, -1.4, 10.7], [-7.476, -0.35, 10.7], [-2.829, 3.5, 10.7], [-6.87, 2.1, 10.7], [-2.223, 5.95, 10.7], [-6.264, 4.55, 10.7], [-8.284, 3.85, 9.446], [-2.021, -0.7, 9.446], [-4.243, 5.25, 9.446], [-6.062, -2.1, 9.446], [-1.414, 1.75, 9.446], [-5.456, 0.35, 9.446], [-0.808, 4.2, 9.446], [-4.85, 2.8, 9.446], [-6.87, 2.1, 8.141], [-2.223, 5.95, 8.141], [-2.829, 3.5, 8.141], [-6.264, 4.55, 8.141], [0.0, 0.0, 8.141], [-4.041, -1.4, 8.141], [-7.476, -0.35, 8.141], [-3.435, 1.05, 8.141], [-5.456, 0.35, 7.0], [-0.808, 4.2, 7.0], [-1.414, 1.75, 7.0], [-4.85, 2.8, 7.0], [-8.284, 3.85, 7.0], [-4.243, 5.25, 7.0], [-6.062, -2.1, 7.0], [-2.021, -0.7, 7.0]]}, "structure_after_dft": {"cell_A": [[-1.616, 8.4, 0.0], [-8.082, -2.8, 0.0], [0.0, 0.0, 28.284]], "symbols": ["W", "S", "Se", "W", "S", "Se", "W", "S", "Se", "W", "S", "Se", "W", "S", "Se", "W", "S", "Se", "W", "S", "Se", "W", "S", "Se", "Cu", "Cu", "Cu", "Cu", "Cu", "Cu", "Cu", "Cu", "Cu", "Cu", "Cu", "Cu", "Cu", "Cu", "Cu", "Cu", "Cu", "Cu", "Cu", "Cu", "Cu", "Cu", "Cu", "Cu", "Cu", "Cu", "Cu", "Cu", "Cu", "Cu", "Cu", "Cu", "Cu", "Cu", "Cu", "Cu", "Cu", "Cu", "Cu", "Cu", "Cu", "Cu", "Cu", "Cu", "Cu", "Cu", "Cu", "Cu", "Cu", "Cu", "Cu", "Cu", "Cu", "Cu", "Cu", "Cu", "Cu", "Cu", "Cu", "Cu", "Cu", "Cu", "Cu", "Cu"], "positions_A": [[-14.892, 1.965, 19.716], [-14.89, 3.836, 21.242], [-14.854, 3.835, 17.998], [-16.492, 4.766, 19.696], [-16.507, 6.632, 21.22], [-16.513, 6.651, 17.966], [-11.663, 1.966, 19.721], [-11.649, 3.824, 21.262], [-11.626, 3.815, 18.006], [-13.255, 4.754, 19.725], [-13.274, 6.638, 21.234], [-13.26, 6.624, 18.023], [-14.896, 7.577, 19.7], [-14.897, 9.428, 21.244], [-14.904, 9.447, 17.991], [-8.431, 1.968, 19.699], [-8.415, 3.817, 21.252], [-8.435, 3.831, 17.997], [-10.029, 4.751, 19.732], [-10.02, 6.635, 21.237], [-10.022, 6.608, 17.993], [-11.644, 7.561, 19.713], [-11.654, 9.427, 21.237], [-11.683, 9.416, 17.996], [-4.08, -1.458, 15.662], [-7.5, -0.324, 15.626], [-0.039, 0.078, 15.652], [-3.443, 1.042, 15.653], [-6.843, 2.051, 15.643], [-2.792, 3.535, 15.662], [-6.193, 4.463, 15.663], [-2.255, 6.02, 15.662], [-4.235, 5.25, 14.462], [-6.068, -2.126, 14.479], [-8.281, 3.859, 14.52], [-2.046, -0.686, 14.481], [-5.446, 0.32, 14.466], [-1.435, 1.775, 14.456], [-4.819, 2.776, 14.469], [-0.813, 4.236, 14.463], [-2.829, 3.5, 13.211], [-6.264, 4.55, 13.211], [-6.87, 2.1, 13.211], [-2.223, 5.95, 13.211], [-5.658, 7.0, 13.211], [-1.616, 8.4, 13.211], [-3.435, 1.05, 13.211], [-7.476, -0.35, 13.211], [-1.414, 1.75, 11.958], [-4.85, 2.8, 11.958], [-5.456, 0.35, 11.958], [-0.808, 4.2, 11.958], [-4.243, 5.25, 11.958], [-8.284, 3.85, 11.958], [-3.637, 7.7, 11.958], [-7.678, 6.3, 11.958], [0.0, 0.0, 10.718], [-3.435, 1.05, 10.718], [-4.041, -1.4, 10.718], [-7.476, -0.35, 10.718], [-2.829, 3.5, 10.718], [-6.87, 2.1, 10.718], [-2.223, 5.95, 10.718], [-6.264, 4.55, 10.718], [-8.284, 3.85, 9.476], [-2.021, -0.7, 9.476], [-4.243, 5.25, 9.476], [-6.062, -2.1, 9.476], [-1.414, 1.75, 9.476], [-5.456, 0.35, 9.476], [-0.808, 4.2, 9.476], [-4.85, 2.8, 9.476], [-6.87, 2.1, 8.18], [-2.223, 5.95, 8.18], [-2.829, 3.5, 8.18], [-6.264, 4.55, 8.18], [0.0, 0.0, 8.18], [-4.041, -1.4, 8.18], [-7.476, -0.35, 8.18], [-3.435, 1.05, 8.18], [-5.456, 0.35, 7.048], [-0.808, 4.2, 7.048], [-1.414, 1.75, 7.048], [-4.85, 2.8, 7.048], [-8.284, 3.85, 7.048], [-4.243, 5.25, 7.048], [-6.062, -2.1, 7.048], [-2.021, -0.7, 7.048]]}}], "notes_on_the_results": {"notes": ["the sheet is polar, so its ionisation energy and affinity are those of the side that faces the contact; on the free sheet's far side the vacuum level differs from that side's by +0.71 eV, in r²SCAN+rVV10", "some of the sheet's atoms lie about a bond's length from the contact's, so mixed states may lie in its gap"]}, "run_times": ["starting structure from the learned potential PET-MAD, 2 runs (80 to 88 atoms): 74 to 80 s each on 16 vCPUs (AMD EPYC).", "r²SCAN+rVV10 relaxation in our DFT code, 2 runs (80 to 88 atoms): 642 to 723 s each on 16 vCPUs (Intel Xeon).", "r²SCAN+rVV10 single point in our DFT code, 2 runs (80 to 88 atoms): 129 to 168 s each on 60 vCPUs (AMD EPYC).", "r²SCAN+rVV10 single points on the whole and its two parts in our DFT code, 2 runs (80 to 88 atoms): 239 to 536 s each on 16 vCPUs (AMD EPYC, Intel Xeon).", "single point in r²SCAN+rVV10, in our DFT code (56 atoms): 91 s on 8 vCPUs (AMD EPYC).", "single point in r²SCAN+rVV10, in our DFT code (64 atoms): 91 s on 16 vCPUs (AMD EPYC)."]}